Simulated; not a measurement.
{"formula": "RuSi4P4", "space_group": "P1", "property": "relaxed structure and formation energy", "method": {"name": "r²SCAN", "program": "dft", "known_error": "On compounds other than oxides and halides in our tests, it missed measured formation enthalpies by 0.06 eV per atom and volumes by 1.6% on average. Its competing phases and elements may have used one too. Put on one zero, their energies agreed within 0.13 meV per atom in nine of ten, but about one magnetic run in fifty ended in another state."}, "notes": ["A learned potential took the relaxation's first steps, and DFT finished it. No distortion of lower symmetry was looked for, except any that an order of spins or orbitals brings, so the crystal may be unstable against one.", "The hull is built from a list of measured and predicted phases of these elements, in the same method. Most of those were relaxed by a learned potential and then loosely by DFT, which in a few left the potential's cell as it was.", "In our tests the cohesive energies of 22 transition metals missed by 0.4 eV per atom on average, and a compound carries its elements' errors in proportion.", "A label such as Si1 counts that element's sites, in the structure's order.", "The formation energy is relative to hcp Ru, diamond Si and black P (measured enthalpies usually start from red P or else from white P, which lies higher).", "Our list of phases has no other structure of this formula, so none was compared.", "The gap in r²SCAN is typically 20 to 30% too narrow, by our tests."], "structure": {"cell": {"a": 4.952, "b": 5.652, "c": 6.181, "alpha": 85.5, "beta": 68.24, "gamma": 70.65}, "sites": [["Ru", "1a", 0, 0, 0], ["Si", "1a", 0.2375, 0.3455, 0.4333], ["Si", "1a", 0.3599, 0.5967, 0.8812], ["Si", "1a", 0.6713, 0.777, 0.2267], ["Si", "1a", 0.845, 0.974, 0.6902], ["P", "1a", 0.1609, 0.0181, 0.3199], ["P", "1a", 0.3425, 0.2297, 0.7592], ["P", "1a", 0.6209, 0.4132, 0.1237], ["P", "1a", 0.7677, 0.6447, 0.5643]], "relaxed_in": "r²SCAN", "before_relaxation": {"source": "a calculated one from the Materials Project", "space_group": "P1", "cell": {"a": 4.949, "b": 5.646, "c": 6.176, "alpha": 85.54, "beta": 68.27, "gamma": 70.68}, "sites": [["Ru", "1a", 0, 0, 0], ["Si", "1a", 0.2376, 0.3456, 0.4332], ["Si", "1a", 0.3606, 0.5963, 0.881], ["Si", "1a", 0.6708, 0.777, 0.2273], ["Si", "1a", 0.8446, 0.9741, 0.6899], ["P", "1a", 0.1612, 0.0181, 0.3201], ["P", "1a", 0.3427, 0.2297, 0.7587], ["P", "1a", 0.6205, 0.4134, 0.1241], ["P", "1a", 0.7681, 0.6443, 0.5642]]}}, "values": {"formation_energy_eV_per_atom": -0.41, "energy_above_hull_meV_per_atom": 0, "cohesive_energy_eV_per_atom": 4.69, "band_gap_eV": 1.66, "gap_is_direct": false, "least_direct_gap_eV": 1.97, "density_g_per_cm3": 3.7, "volume_Å3_per_atom": 16.82, "magnetic_order": "none", "dimensions_of_bonding": 3, "is_polar": true, "nearest_neighbours_Å": {"Si–P": 2.22, "Ru–Si": 2.34}, "neighbours": {"Ru": "3 Si (1 at 2.34, 1 at 2.35 and 1 at 2.37 Å) and 3 P (1 at 2.41, 1 at 2.42 and 1 at 2.46 Å)", "Si1": "4 P (1 at 2.22, 2 at 2.26 and 1 at 2.27 Å) [SiP₄ tetrahedron, angles 104 to 120°]", "Si2, Si3 and Si4": "3 P at 2.27 to 2.32 Å and 1 Ru at 2.34 to 2.37 Å [SiP₃, with angles of 91 to 110°]", "P1, P2 and P3": "3 Si at 2.22 to 2.32 Å and 1 Ru at 2.41 to 2.46 Å", "P4": "4 Si (2 at 2.27, 1 at 2.31 and 1 at 2.32 Å)"}, "shortest_distances_of_other_pairs_Å": {"Si–Si": 3.14}, "lowest_mixture_of_other_formulas": [{"formula": "SiP", "space_group": "Cmc2_1", "share_of_atoms": 0.622, "formation_energy_eV_per_atom": -0.182, "structure_is_from": "the Materials Project"}, {"formula": "RuSi2", "space_group": "Cmce", "share_of_atoms": 0.2, "formation_energy_eV_per_atom": -0.566, "structure_is_from": "the Materials Project"}, {"formula": "RuP3", "space_group": "P-1", "share_of_atoms": 0.178, "formation_energy_eV_per_atom": -0.606, "structure_is_from": "the Materials Project"}], "energy_above_that_mixture_meV_per_atom": -76}, "measured": ["The measured optical gap is 1.9 eV, at an unstated temperature, by diffuse reflectance, taken here to be of the form with space group P1 (Lee et al., Advanced Functional Materials, 2021)."], "notes_on_the_results": {"notes": ["Through its 3 P, Ru shares corners with 9 Si. Through its 4 P, Si1 shares corners with 3 Ru and 9 Si (Si–P–Si 92 to 123°). Through their 3 P, Si2 to Si4 each share corners with 2 Ru and 7 Si (Si–P–Si 92 to 123°).", "The relaxed crystal is itself among the listed phases, one from the Materials Project, and the Materials Project or the COD lists a sample in its space group.", "No moments survive from a start with parallel spins.", "The band gap is indirect, from Γ to a point near k = (0.09, 0.38, 0.5). The least direct gap lies at the zone-boundary point k = (0.5, 0, 0.5). Here k is in the reciprocal axes of the conventional cell."]}, "run_times": {"relaxation_and_ground_state": ["r²SCAN single point, 2 runs (9 atoms): 20 s (280 k-points) and 36 s (75 k-points, spin-polarised) on 4 vCPUs.", "r²SCAN relaxation (9 atoms, 75 k-points, 5 steps): 12 s on 4 vCPUs (AMD EPYC 9R45).", "r²SCAN single point with band energies, 2 runs (9 atoms, 75 k-points): 16 s (bands at 81 k-points) and 22 s (bands at 251 k-points) on 4 vCPUs.", "Together these used 7.1 vCPU-minutes."]}}